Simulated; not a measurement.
{"formula": "SrGa2O4", "space_group": "P2_1/c", "property": "the electronic and static permittivities, Born charges and optical vibrations at Γ", "method": {"name": "the dielectric response, starting from the crystal as relaxed in LDA", "program": "our DFT code", "run_in": "LDA", "as_run": ["Our DFT code calculated the response to a field and the vibrations at Γ by perturbation theory in LDA, for the relaxed crystal."], "by_quantity": ["birefringence: LDA, of the electrons alone, at long wavelengths; in size", "refractive index: LDA, of the electrons alone, at long wavelengths"], "in_general": "Perturbation theory gives the electronic permittivity and, except in most magnets, the Born charges. Where it can't take the ground state's functional, another stands in. Harmonic vibrations give the ions' part. Against measurements, r²SCAN's electronic permittivity was typically 5% off (HSE06's 2%), at worst 31% high or 66% low, and the top frequency 3%. Across 120 crystals, r²SCAN's static permittivity was typically 4% off below 20, and 21% above. Our DFT code gives the electrons' response and force constants. A repeat uses VASP. Our own scripts take slopes where runs give only forces or Berry phases, impose symmetry and sum rules, find the modes, and apply Gonze and Lee's formulas."}, "notes": ["Our DFT code calculated the response to a field and the vibrations at Γ by perturbation theory in LDA, for the relaxed crystal."], "structure": {"cell": {"a": 8.232, "b": 8.852, "c": 10.554, "beta": 93.98}, "sites": [["Sr", "4e", 0.0047, 0.2107, 0.3686], ["Sr", "4e", 0.4625, 0.7347, 0.1526], ["Ga", "4e", 0.1762, 0.054, 0.141], ["Ga", "4e", 0.2227, 0.5648, 0.3702], ["Ga", "4e", 0.2934, 0.109, 0.6215], ["Ga", "4e", 0.3039, 0.5939, 0.8911], ["O", "4e", 0.024, 0.0151, 0.8176], ["O", "4e", 0.1483, 0.2429, 0.0759], ["O", "4e", 0.2154, 0.5656, 0.0437], ["O", "4e", 0.2254, 0.7507, 0.2912], ["O", "4e", 0.2586, 0.5899, 0.5408], ["O", "4e", 0.281, 0.0824, 0.3001], ["O", "4e", 0.3592, 0.056, 0.7857], ["O", "4e", 0.4897, 0.1631, 0.5643]], "relaxed_in": "LDA", "starting_structure": "a calculated one from the Materials Project"}, "values": {"electronic_permittivity": 3.45, "static_permittivity": 10.2, "refractive_index": 1.858, "birefringence": 0.043, "lowest_optical_vibration_at_Γ_in_cm⁻¹": 49, "highest_vibration_at_Γ_without_the_longitudinal_shift_in_cm⁻¹": 766, "highest_vibration_at_Γ_with_the_longitudinal_shift_in_cm⁻¹": 777}, "notes_on_the_results": {"notes": ["Electronic permittivity ε∞, with the ions held: 3.47 along b, and from 3.36 to 3.52 in the plane of a and c, with a mean of 3.45. Well below the gap and above the vibrations, the mean gives a refractive index of 1.858, and the birefringence is 0.043.", "Born charges in e, as means over directions, with their range over an element's sites: Sr +2.50, Ga +2.64 to +2.68, O −1.98 to −1.93.", "Static permittivity, with the ions free and the cell held: 10.8 along b, and from 8.81 to 11.0 in the plane of a and c, with a mean of 10.2. Of the 6.75 that the ions add to the mean, 0.37 comes from the vibration at 168 cm⁻¹ (kinetic energy 52% Sr, 25% Ga and 23% O). The lowest vibration that adds 0.1 or more is at 49 cm⁻¹ (42% Sr, 31% O and 27% Ga), and adds 0.15. The polar vibrations' mean frequency, weighted by what each adds and taken over inverse squares, is 135 cm⁻¹.", "Optical vibrations at Γ, without the longitudinal shift, run from 49 to 766 cm⁻¹, and number 165. The lowest one's kinetic energy is 42% Sr, 31% O and 27% Ga, and the highest one's 94% O. With the field that a long polar wave brings, the highest frequency in any direction is 777 cm⁻¹."]}, "run_times": {"this_calculation": ["Our DFT code, LDA DFPT Γ-point phonons, permittivity and Born charges with their ground state (56 atoms, 12 k-points, 12-point k-mesh for the density and further k-points of its own for the field's response): 5.6 min on 16 vCPUs (AMD EPYC)."]}}